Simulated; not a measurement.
{"formula": "BaLa2WO7", "space_group": "P2_1/c", "property": "relaxed structure and formation energy", "method": {"name": "r²SCAN", "program": "dft", "known_error": "On oxides and halides in our tests, it missed measured formation enthalpies by 0.07 eV per atom and volumes by 1% on average. Its competing phases and elements may have used one too. Put on one zero, their energies agreed within 0.13 meV per atom in nine of ten, but about one magnetic run in fifty ended in another state."}, "notes": ["A learned potential took the relaxation's first steps, and DFT finished it. No distortion of lower symmetry was looked for, except any that an order of spins or orbitals brings, so the crystal may be unstable against one.", "The values with spin–orbit coupling rest on a further run, with no atom moved. All the others leave it out.", "The hull is built from a list of measured and predicted phases of these elements, in the same method. Most of those were relaxed by a learned potential and then loosely by DFT, which in a few left the potential's cell as it was.", "In our tests the cohesive energies of 22 transition metals missed by 0.4 eV per atom on average, and a compound carries its elements' errors in proportion.", "A label such as La1 counts that element's sites, in the structure's order.", "The formation energy is relative to bcc Ba, double hcp La, bcc W and O₂ molecules.", "In a wide-gap oxide of Ti, V, Nb, Ta, Mo or W, the gap in r²SCAN is typically 0 to 15% below the measured edge of absorption, by our tests."], "values": {"formation_energy_eV_per_atom": -3.28, "energy_above_hull_meV_per_atom": 0, "cohesive_energy_eV_per_atom": 6.71, "band_gap_eV": 3.43, "gap_is_direct": false, "least_direct_gap_eV": 3.45, "density_g_per_cm3": 7.3, "volume_Å3_per_atom": 14.7, "magnetic_order": "none", "formation_energy_with_spin_orbit_eV_per_atom": -3.276, "band_gap_with_spin_orbit_eV": 3.39, "least_direct_gap_with_spin_orbit_eV": 3.4, "dimensions_of_bonding": 3, "is_polar": false, "nearest_neighbours_Å": {"W–O": 1.89, "La–O": 2.35, "Ba–O": 2.65}, "neighbours": {"Ba": "10 O at 2.65 to 3.29 Å [1 more O at 3.42 Å]", "La1 and La2": "8 O at 2.35 to 2.84 Å [1 more O at 3.30 to 3.35 Å]", "W": "6 O at 1.89 to 1.98 Å [WO₆ octahedron, angles 83 to 96°]", "O1": "1 W at 1.89 Å, 3 Ba (1 at 2.65, 1 at 2.88 and 1 at 2.99 Å) and 1 La at 2.67 Å", "O2": "1 W at 1.95 Å, 2 La at 2.56 and 2.58 Å and 2 Ba at 2.79 and 2.96 Å", "O3": "1 W at 1.90 Å, 2 La at 2.60 and 2.68 Å and 2 Ba at 2.77 and 3.19 Å", "O4": "1 W at 1.98 Å, 2 La at 2.40 and 2.73 Å and 2 Ba at 2.68 and 3.29 Å", "O5": "1 W at 1.92 Å, 2 La at 2.52 and 2.72 Å and 1 Ba at 2.78 Å", "O6": "1 W at 1.96 Å and 3 La (1 at 2.44, 1 at 2.61 and 1 at 2.84 Å)", "O7": "4 La at 2.35 to 2.41 Å"}, "shortest_distances_of_other_pairs_Å": {"La–W": 3.36, "Ba–W": 3.52, "Ba–Ba": 3.57, "La–La": 3.6, "Ba–La": 3.8}, "lowest_mixture_of_other_formulas": [{"formula": "La6WO12", "space_group": "R-3", "share_of_atoms": 0.432, "formation_energy_eV_per_atom": -3.503, "structure_is_from": "the Materials Project"}, {"formula": "Ba2WO5", "space_group": "Pnma", "share_of_atoms": 0.364, "formation_energy_eV_per_atom": -2.951, "structure_is_from": "the Materials Project"}, {"formula": "La2WO6", "space_group": "P2_12_12_1", "share_of_atoms": 0.204, "formation_energy_eV_per_atom": -3.274, "structure_is_from": "the Materials Project"}], "energy_above_that_mixture_meV_per_atom": -25}, "structure": {"cell": {"a": 8.906, "b": 5.84, "c": 12.882, "beta": 105.07}, "sites": [["Ba", "4e", 0.0177, 0.0173, 0.3654], ["La", "4e", 0.3042, 0.5127, 0.4162], ["La", "4e", 0.4332, 0.0176, 0.6319], ["W", "4e", 0.2182, 0.0264, 0.1616], ["O", "4e", 0.0045, 0.0262, 0.1572], ["O", "4e", 0.1932, 0.2383, 0.0418], ["O", "4e", 0.2051, 0.7306, 0.5692], ["O", "4e", 0.2423, 0.1891, 0.7479], ["O", "4e", 0.2649, 0.6458, 0.7927], ["O", "4e", 0.4425, 0.047, 0.1784], ["O", "4e", 0.4948, 0.2381, 0.4901]], "relaxed_in": "r²SCAN", "before_relaxation": {"source": "a calculated one from the Materials Project", "space_group": "P2_1/c", "cell": {"a": 9.017, "b": 5.896, "c": 12.991, "beta": 105.25}, "sites": [["Ba", "4e", 0.0171, 0.0082, 0.3658], ["La", "4e", 0.305, 0.5111, 0.4155], ["La", "4e", 0.4333, 0.0167, 0.6301], ["W", "4e", 0.2193, 0.024, 0.1616], ["O", "4e", 0.0032, 0.0226, 0.1575], ["O", "4e", 0.1915, 0.2372, 0.0405], ["O", "4e", 0.2076, 0.7351, 0.5665], ["O", "4e", 0.246, 0.1922, 0.7492], ["O", "4e", 0.2633, 0.6549, 0.7931], ["O", "4e", 0.4441, 0.0427, 0.18], ["O", "4e", 0.4931, 0.2376, 0.4917]]}}, "notes_on_the_results": {"notes": ["Through its 10 O, Ba shares faces with 3 Ba, 3 La and 2 W, edges with 2 La and 1 W, and corners with 2 Ba, 4 La and 2 W. Through its 8 O, La1 shares faces with 2 Ba and 1 La, edges with 1 Ba, 4 La and 1 W, and corners with 2 Ba, 1 La and 4 W. Through its 8 O, La2 shares faces with 1 Ba, 1 La and 1 W, edges with 1 Ba, 4 La and 1 W, and corners with 2 Ba, 3 La and 1 W. Through its 6 O, W shares faces with 2 Ba and 1 La, edges with 1 Ba and 2 La, and corners with 2 Ba and 5 La.", "No other structure of this formula was found to lie lower.", "The relaxed crystal is itself among the listed phases, one from the Materials Project, and the Materials Project or the COD lists a sample in its space group.", "No moments survive from a start with parallel spins.", "The band gap is indirect, from a point near k = (0.25, 0, 0.25) to the zone-boundary point k = (0.5, 0, 0). At their nearest, the two edges' k-points lie 0.19 Å⁻¹ apart. The least direct gap lies at a point near k = (0.4, 0, 0.16). Here k is in the reciprocal axes of the conventional cell."]}, "run_times": {"relaxation_and_ground_state": ["The learned potential PET-MAD, first guess at the structure, which DFT may not use (44 atoms): 13 s on 4 vCPUs (Intel Xeon).", "r²SCAN single point, 2 runs (44 atoms): 17 s (18 k-points, spin-polarised) and 30 s (72 k-points) on 16 vCPUs (AMD EPYC).", "r²SCAN single point (44 atoms, 12 k-points): 38 s on 4 vCPUs (AMD EPYC).", "r²SCAN relaxation (44 atoms, 18 k-points, 6 steps): 25 s on 16 vCPUs (AMD EPYC).", "r²SCAN single point with band energies, 3 runs (44 atoms, 18 k-points): from 24 s (bands at 14 k-points) to 76 s (bands at 89 k-points) on 16 vCPUs (AMD EPYC), summing to 2.4 min.", "r²SCAN+SOC single point with band energies (44 atoms, 12 k-points, bands at 14 k-points): 64 s on 16 vCPUs (AMD EPYC).", "Together these used 77 vCPU-minutes."]}}